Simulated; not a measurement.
{"formula": "Zr6RhSn2", "space_group": "P-62m", "property": "electric field gradients and quadrupole couplings", "method": {"name": "r²SCAN", "program": "dft", "known_error": "In our tests on 74 crystals, 83 quadrupole couplings of various elements lay typically 10% from the measured ones, and within 25% four times in five, though small ones can be far off."}, "notes": ["The gradients are for atoms at rest. Vzz is the tensor's principal value of largest size. A coupling is the size of eQVzz/h, for the isotope's tabulated quadrupole moment Q (Stone, IAEA, INDC(NDS)-0833, 2021). A site's number counts its element's sites in the structure's order.", "Spin–orbit coupling is left out, which can move the gradients at and beside Sn. In our tests it moved some heavy elements' by next to nothing, and Bi's in Bi₂Se₃ by over half."], "caution": "Some of these results are doubtful; see the notes after them.", "structure": {"cell": {"a": 8.055, "c": 3.512}, "sites": [["Zr", "3f", 0.4002, 0, 0], ["Zr", "3g", 0.7498, 0, 0.5], ["Rh", "1a", 0, 0, 0], ["Sn", "2d", "1/3", "2/3", 0.5]], "relaxed_in": "r²SCAN", "starting_structure": "a calculated one from the Open Quantum Materials Database"}, "values": {"sites": {"Zr1": {"Vzz_1e21_V_per_m2": 5.69, "asymmetry": 0.88, "Vzz_axis": "at right angles to c", "isotope": "91Zr", "quadrupole_coupling_size_MHz": 24.2, "highest_NQR_line_MHz": 6.54}, "Zr2": {"Vzz_1e21_V_per_m2": -3.61, "asymmetry": 0.22, "Vzz_axis": "along c", "isotope": "91Zr", "quadrupole_coupling_size_MHz": 15.4, "highest_NQR_line_MHz": 4.57}, "Rh": {"Vzz_1e21_V_per_m2": 20.1, "asymmetry": 0.0}, "Sn": {"Vzz_1e21_V_per_m2": 15.7, "asymmetry": 0.0}}}, "ground_state": {"method": "r²SCAN", "program": "dft", "energy_above_hull_meV_per_atom": 0, "magnetic_order": "none"}, "notes_on_the_results": {"notes": ["At Rh and Sn, a coarser mesh of k-points may change the gradient by up to a quarter, or by 0.04 × 10²¹ V/m² where it is small.", "Where the asymmetry is near 1, Vzz's sign and axis say little."]}, "run_times": {"this_property": ["r²SCAN single point with electric field gradients (9 atoms, 2,300 k-points): 25 s on 16 vCPUs (AMD EPYC).", "r²SCAN single point with electric field gradients (9 atoms, 1,152 k-points): 39 s on 4 vCPUs (AMD EPYC).", "Together these used 9.3 vCPU-minutes."]}}